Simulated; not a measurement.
{"formula": "AgPdF6", "space_group": "P-1", "property": "orbital make-up of the electronic states", "method": {"name": "r²SCAN, with Löwdin's projections of the states", "program": "our DFT code", "known_error": "In our tests on 61 crystals, our DFT code and VASP agreed within 0.05 eV on a centre and 1 point on a share nine times in ten, but another choice of orbitals often changes a share by 10 to 60% of itself, and typically moves a centre by 0.1 eV, or by 0.3 for an early metal's d and 0.7 for a metal's p."}, "notes": ["Our DFT code projects the states on free atoms' orbitals, made orthogonal by Löwdin's method, and our own script averages over energy, so counts and shares are approximate.", "A shell's centre is the mean energy of the middle 80% of its filled states, over all its element's atoms, and its marks are the means around their 10% and 90% points. Its count includes its share of the bonds, so a formally empty shell has one too.", "What a shell has below the lowest energy that is counted, as in the 2s bands of N, O and F, is left out, so its count can be short.", "Energies are from the valence-band top, and states are counted down to −12 eV. A shell may have gaps between its marks, so its centre is a mean and needn't be a level. Weight in a distant band can pull a mark far out, and the centre too.", "The shares of the highest filled and the lowest empty state are means over any states that are degenerate with them. Those within 0.3 eV can differ, since a flatter band nearby can outweigh that state.", "The rest of the states lies in shells that aren't named, such as most elements' outer s, or in no orbital, as between the atoms. Most metals' empty p shells aren't projected on, so their neighbours' counts and shares take in part of that weight.", "The remaining notes are on the crystal's structure and ground state.", "r²SCAN can choose the wrong magnetic order, or give one to a crystal that really has none."], "caution": "The crystal's structure or ground state is in some doubt; see the notes after the results.", "structure": {"cell": {"a": 4.973, "b": 5.037, "c": 10.033, "alpha": 77.1, "beta": 77.61, "gamma": 60.98}, "sites": [["Ag", "1a", 0, 0, 0], ["Ag", "1h", 0.5, 0.5, 0.5], ["Pd", "2i", 0.2019, 0.2856, 0.2497], ["F", "2i", 0.0768, 0.6717, 0.8687], ["F", "2i", 0.138, 0.437, 0.6328], ["F", "2i", 0.1579, 0.951, 0.3626], ["F", "2i", 0.2607, 0.6265, 0.1361], ["F", "2i", 0.4654, 0.9791, 0.8658], ["F", "2i", 0.4898, 0.2318, 0.3672]], "relaxed_in": "r²SCAN", "starting_structure": "a calculated one from the Alexandria database"}, "values": {"filled_shells": {"Ag 4d": {"electrons_per_atom": 9.3, "centre_eV": -2.34, "lower_mark_eV": -4.9, "upper_mark_eV": -0.6}, "Pd 4d": {"electrons_per_atom": 7.5, "centre_eV": -3.71, "lower_mark_eV": -6.5, "upper_mark_eV": -0.6}, "F 2p": {"electrons_per_atom": 5.5, "centre_eV": -3.22, "lower_mark_eV": -5.7, "upper_mark_eV": -1.0}}, "shares_within_0.3_eV_of_the_valence_band_top_percent": {"F 2p": 45, "Ag 4d": 36, "Pd 4d": 17, "the rest": 2}, "shares_within_0.3_eV_of_the_conduction_band_bottom_percent": {"Ag 4d": 51, "F 2p": 36, "Pd 4d": 9, "the rest": 3}, "shares_of_the_highest_filled_state_percent": {"F 2p": 46, "Ag 4d": 32, "Pd 4d": 20, "the rest": 2}, "shares_of_the_lowest_empty_state_percent": {"Ag 4d": 47, "F 2p": 34, "Pd 4d": 15, "the rest": 4}, "other_spins_edge_below_the_valence_band_top_eV": 0.16, "other_spins_edge_above_the_conduction_band_bottom_eV": 1.27, "top_and_bottom_have_opposite_spins": false}, "ground_state": {"method": "r²SCAN", "program": "our DFT code", "energy_above_hull_meV_per_atom": 0, "magnetic_order": "ferromagnetic", "kind_of_order_is_decided_in_this_method": null}, "notes_on_the_results": {"notes": ["The remaining notes are on the crystal's structure and ground state.", "The starting structure has space group R-3 with 8 atoms in the primitive cell.", "Without a U, the gap in r²SCAN of a compound with moments on an open d shell can be several times too narrow.", "The search for the ground state also went on from the structure and moments of another calculation of this crystal, which had ended lower than its usual starts, and whose times aren't counted here. That calculation began from the measured structure.", "An antiferromagnet with a longer period may be lower."]}, "run_times": {"this_property": ["Our DFT code, r²SCAN single point with density of states (16 atoms, 147 k-points, 1,014-point k-mesh for the density of states, spin-polarised): 2.2 min on 16 vCPUs (Intel Xeon)."]}}